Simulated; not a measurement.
{"formula": "BaLaAuTe2Se", "space_group": "Cmcm", "property": "phonon spectrum", "method": {"name": "harmonic phonons by finite displacements in r²SCAN+rVV10", "program": "Our DFT code for the forces and phonopy 4.13 for the interpolation, with our own scripts for the force constants and sums", "known_error": "In our tests of r²SCAN, 11 of 136 crystals with a measured structure had an imaginary mode, and in 7 crystals whose lowest mode was at 20i to 73i cm⁻¹, VASP's lay within 9 cm⁻¹ of it."}, "notes": ["The force constants are from frozen waves at 6 distinct wavevectors, on a superlattice that is at least 9 Å across.", "The LO–TO splitting is from Born charges and ε∞ found by perturbation theory in our DFT code with r²SCAN.", "The optical frequencies at Γ are without the shift of the longitudinal modes.", "The zone's boundary is listed only where a wave doubles the cell.", "The dispersion's lines are in the reciprocal axes of the conventional cell, and run from Γ up to the wave that doubles the primitive cell. A point with * is interpolated, which is least sure for the lowest branches, and can make a real mode imaginary. At ζ = 0 the longitudinal modes have their shift for that direction. On a superlattice under 10 Å across, a low mode with * can be off by half or more, as one was in our test of HfVGe.", "A negative frequency is an imaginary one.", "Wavevectors q are in the reciprocal axes of the conventional cell. After ≡ comes the shortest equivalent one.", "The values leave out spin–orbit coupling.", "The remaining notes are on the crystal's structure and ground state.", "Without spin–orbit coupling, a narrow gap in r²SCAN+rVV10 of a compound of Sb, Te, Hg or Tl can be too wide as well as too narrow.", "With spin–orbit coupling a gap in r²SCAN+rVV10 is usually too narrow, so it needn't be nearer the real one than the gap without."], "caution": "Some of these results are doubtful; see the notes after them.", "structure": {"cell": {"a": 4.509, "b": 14.891, "c": 11.219}, "sites": [["Ba", "4c", 0, 0.2661, 0.25], ["La", "4a", 0, 0, 0], ["Au", "4c", 0, 0.5305, 0.25], ["Te", "8f", 0, 0.3518, 0.5605], ["Se", "4c", 0, 0.9263, 0.25]], "relaxed_in": "r²SCAN+rVV10", "starting_structure": "a calculated one from the Open Quantum Materials Database"}, "values": {"has_imaginary_modes": true, "most_imaginary_frequency_cm-1": -13, "most_imaginary_at": "q = (1, 0, 0) ≡ (0, 1, 0)", "highest_frequency_cm-1": 179, "optical_frequencies_at_gamma_cm-1": [-8, 11, 44, 44, 45, 46, 52, 52, 59, 68, 70, 79, 83, 87, 90, 99, 103, 105, 110, 112, 113, 113, 120, 123, 123, 131, 133, 140, 146, 146, 149, 151, 161], "highest_longitudinal_frequency_at_gamma_cm-1": 179, "frequencies_at_zone_boundary_cm-1": {"q = (1, 0, 0) ≡ (0, 1, 0)": [-13, 9, 34, 36, 37, 38, 38, 39, 49, 52, 54, 59, 60, 67, 73, 80, 89, 92, 94, 107, 110, 113, 113, 114, 118, 119, 120, 122, 125, 137, 142, 147, 148, 151, 158, 166], "q = (1, 0, 1/2) ≡ (0, 1, 1/2)": [-7, -7, 31, 31, 41, 41, 43, 43, 46, 46, 64, 64, 64, 64, 79, 79, 91, 91, 95, 95, 112, 112, 112, 112, 118, 118, 123, 123, 124, 124, 141, 141, 158, 158, 165, 165], "q = (0, 0, 1/2)": [5, 5, 27, 27, 28, 28, 40, 40, 46, 46, 66, 66, 70, 70, 84, 84, 86, 86, 95, 95, 109, 109, 112, 112, 121, 121, 126, 126, 130, 130, 143, 143, 144, 144, 174, 174], "q = (1/2, 1/2, 0)": [26, 31, 37, 39, 40, 42, 54, 56, 58, 65, 66, 67, 70, 73, 74, 90, 91, 93, 106, 107, 110, 113, 114, 119, 122, 126, 126, 127, 137, 142, 143, 144, 147, 148, 152, 154], "q = (1/2, 1/2, 1/2)": [28, 28, 39, 39, 41, 41, 54, 54, 66, 66, 70, 70, 71, 71, 79, 79, 93, 93, 106, 106, 109, 109, 118, 118, 122, 122, 128, 128, 138, 138, 144, 144, 149, 149, 156, 156]}, "dispersion_cm-1": {"(ζ, 0, 0)": {"ζ = 0": [0, 0, 0, 4, 11, 44, 44, 45, 46, 52, 52, 59, 68, 70, 79, 83, 87, 90, 99, 103, 105, 110, 112, 113, 116, 120, 123, 131, 133, 140, 146, 146, 149, 151, 160, 162], "ζ = 1/2*": [26, 31, 37, 39, 40, 42, 54, 56, 58, 64, 65, 68, 70, 74, 74, 83, 93, 102, 103, 105, 108, 115, 116, 118, 122, 126, 127, 127, 137, 143, 143, 144, 147, 148, 153, 155], "ζ = 1": [-13, 9, 34, 36, 37, 38, 38, 39, 49, 52, 54, 59, 60, 67, 73, 80, 89, 92, 94, 107, 110, 113, 113, 114, 118, 119, 120, 122, 125, 137, 142, 147, 148, 151, 158, 166]}, "(0, ζ, 0)": {"ζ = 0": [-8, 0, 0, 0, 11, 44, 44, 45, 46, 52, 53, 59, 68, 70, 79, 83, 90, 93, 99, 105, 110, 111, 112, 113, 113, 120, 123, 123, 131, 135, 140, 146, 148, 151, 160, 168], "ζ = 1/2*": [-11, 9, 20, 25, 30, 40, 41, 45, 48, 51, 52, 59, 63, 64, 74, 90, 90, 93, 97, 105, 109, 110, 112, 113, 116, 122, 122, 124, 125, 136, 143, 145, 149, 151, 159, 167], "ζ = 1": [-13, 9, 34, 36, 37, 38, 38, 39, 49, 52, 54, 59, 60, 67, 73, 80, 89, 92, 94, 107, 110, 113, 113, 114, 118, 119, 120, 122, 125, 137, 142, 147, 148, 151, 158, 166]}, "(0, 0, ζ)": {"ζ = 0": [-8, 0, 0, 0, 11, 44, 44, 46, 46, 52, 52, 59, 68, 70, 79, 84, 87, 90, 99, 103, 105, 110, 113, 113, 120, 123, 123, 127, 131, 133, 141, 146, 146, 149, 160, 179], "ζ = 1/4*": [-5, 9, 14, 14, 24, 38, 40, 44, 46, 50, 57, 64, 69, 72, 76, 85, 86, 92, 97, 98, 107, 110, 112, 113, 120, 122, 124, 128, 129, 133, 142, 144, 145, 145, 167, 178], "ζ = 1/2": [5, 5, 27, 27, 28, 28, 40, 40, 46, 46, 66, 66, 70, 70, 84, 84, 86, 86, 95, 95, 109, 109, 112, 112, 121, 121, 126, 126, 130, 130, 143, 143, 144, 144, 174, 174]}}, "density_of_states": {"bin_width_cm-1": 10, "percent_of_modes": [1, 2, 4, 6, 7, 7, 8, 5, 5, 7, 6, 8, 9, 7, 10, 4, 2, 0], "percent_imaginary": 0.4}, "mean_frequency_cm-1": null, "zero_point_energy_meV_per_atom": null, "vibrational_entropy_J_per_K_mol_atoms": null, "isochoric_heat_capacity_J_per_K_mol_atoms": null}, "ground_state": {"method": "r²SCAN+rVV10", "program": "our DFT code", "energy_above_hull_meV_per_atom": 19, "magnetic_order": "none"}, "notes_on_the_results": {"notes": ["There are imaginary modes at 3 of the 6 wavevectors that were calculated. The lowest calculated mode is 13i cm⁻¹ at the zone-boundary point q = (1, 0, 0) ≡ (0, 1, 0). It has 89% of its kinetic energy on Au, and moves the atoms mostly along a. Au moves furthest. So the crystal would probably distort at 0 K, unless zero-point motion prevents it. Heat can make such a structure stable, which harmonic phonons can't show.", "The sums over the modes don't count as values, since they need every mode to be real. With every imaginary mode, which is 0.4% of all, taken as a real one of the same size, the sums over the zone give a mean frequency of 92 cm⁻¹, a zero-point energy of 17.2 meV per atom, and at 298 K an entropy of 48.9 and a heat capacity of 24.5 J/(K·mol of atoms)."]}, "run_times": {"this_property": ["Our DFT code, r²SCAN+rVV10 single point (12 atoms, 96 k-points): 29 s on 4 vCPUs (AMD EPYC).", "Our DFT code, r²SCAN+rVV10 single point, 54 runs: from 13 s (12 atoms, 96 k-points) to 60 s (24 atoms, 48 k-points) on 16 vCPUs (AMD EPYC), summing to 34 min.", "Our DFT code, r²SCAN DFPT permittivity and Born charges with their ground state (12 atoms, 81 k-points, further k-points of its own for the field's response): 61 s on 16 vCPUs (AMD EPYC).", "phonopy, phonon spectrum and thermal properties from given force constants (12 atoms): 5 s on 4 vCPUs (Intel Xeon).", "phonopy, phonon density of states from given force constants (12 atoms): 2 s on 4 vCPUs (Intel Xeon).", "phonopy, phonon dispersion from given force constants (12 atoms): 2 s on 4 vCPUs (Intel Xeon).", "Together these used 9.4 vCPU-hours."]}}